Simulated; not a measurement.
{"material": "amorphous SiO₂/largely crystalline HfO₂ with an oxide layer of 75% Tb and 25% Ca", "family": "dipole layers between amorphous silica and largely crystalline hafnia", "design": {"dopant": "Tb", "codopant": "Ca", "share": 25}, "added_cations_1e14_per_cm2": {"Ca": 1.81, "Tb": 5.44}, "method": "Learned potentials made this structure. NEP89 quenched the two films, and PET-MAD relaxed them, and then, with every mass set to 25 u, melted the middle of the stack at 5000 K, held it at 3200 K for 4.5 ps, cooled it to 1400 K in 9 ps and then to 100 K, and relaxed it. r²SCAN in our DFT code at 500 eV (PAW, Γ point, dipole correction) then relaxed it for up to 12 steps, towards 0.12 eV/Å. Atoms tagged 0 stayed where the potentials put them, and those tagged 2 moved as one body. The undoped stacks' and crystalline oxides' values were calculated beforehand in our DFT code, with the same PAW files. A threshold shift is the vacuum step of a blank, which is the same stack with a layer of HfO₂, less this stack's. The learned potential is poor for open 4f shells, so it melted Y in place of Tb, and only the DFT relaxation tells the two apart. There Tb is trivalent, with its 4f electrons held in the core, so their levels are left out of the gap.", "check_against_measurements": "This method missed its check: for six elements, differences between mean shifts were 0.32 V off, where 0.25 was allowed and predicting no change gives 0.44. That supports a large change's direction, and not its size. The other quantities are unchecked. No measured shift was compared for Ca. No measured shift was compared for Tb.", "limits": "There is no silicon channel, gate metal or fixed charge, and the layer was put at the interface by hand. The potentials have no explicit long-range electrostatics. PET-MAD's energies favour large dipoles more than r²SCAN's do, so it probably exaggerates differences between layers. The slab's free faces can set its gap. The melt's height is fixed by an assumed volume for each oxide, which the added thickness mostly repeats.", "note": "This is one small glass. Its step scatters from glass to glass by 0.6 to 1.2 V, depending on the layer, so only the mean of many is a prediction. A state's shares are as our DFT code divides it among the atoms, and another division would give other shares.", "caution": "Some of these results are doubtful; see the notes after them.", "zero_of_the_shifts": "The blank only adds HfO₂ to HfO₂, which should shift nothing, yet its vacuum step lies 0.26 ± 0.05 V from that of the stack with no layer, for an unknown cause. So the zero of these shifts is unsure by about that much, and those from the blank were mostly more negative than the measured ones.", "threshold_shift_of_all_cells_V": {"mean": -0.544, "standard_error": 0.074, "cells": 127, "mean_from_the_stack_with_no_layer": -0.282}, "r2SCAN": {"vacuum_step_hafnia_less_silica_eV": -2.196, "slab_gap_eV": 3.081, "highest_filled_state_shares": {"O": 0.96, "Si": 0.02, "Hf": 0.0, "Ca": 0.0, "Tb": 0.02}, "lowest_empty_state_shares": {"O": 0.39, "Si": 0.0, "Hf": 0.61, "Ca": 0.0, "Tb": 0.0}, "threshold_shift_V": 0.929, "largest_force_left_eV_per_angstrom": 0.115, "dopants": {"Ca": {"effective_coordination_number": 6.02, "oxygen_bond_angstrom": 2.386, "share_of_its_oxygens_on_Si": 0.91, "share_of_its_oxygens_on_Hf": 0.09}, "Tb": {"effective_coordination_number": 5.21, "oxygen_bond_angstrom": 2.263, "share_of_its_oxygens_on_Si": 0.68, "share_of_its_oxygens_on_Hf": 0.36}}, "Si_O_Si_bridges": 36, "oxygens_on_one_Si": 24, "O_O_bonds": 0}, "structure_from_the_learned_potentials": {"cell_angstrom": [10.5, 10.5, 29.0], "elements": "O O Si O O O O O O Si Si O Si Si Si O O O Si O O O Si O O O Si Si O O Si O O O Si O Si O O Si O O O O O Si O Si O Si Si O O Si Si Si O O O O O Si O O O O Si Si O O O O Hf O O Hf Hf O O Hf O O O Hf O O O O O O O O O Hf O O O Hf Hf O O Hf O Hf O O Hf O Hf O Hf O O O Hf O Hf Hf O O O O O Hf Hf O Hf Hf Hf Hf O O O O O O Hf O O O O Hf O O Ca O O O O O Tb Ca O Tb Tb O O O O Tb O Tb Tb", "tags": "0111101110000010111110111110000101101110001000100110001101101110110101012112212111112221121122221122211112222121211112222211211211111122112222221111111111111111111", "positions_angstrom": [[4.499, 5.243, 8.007], [2.072, 2.195, 9.402], [7.693, 3.774, 12.066], [0.917, 6.229, 14.814], [2.855, 7.604, 12.69], [5.368, 9.921, 7.837], [0.485, 4.932, 12.097], [8.333, 9.782, 11.485], [2.176, 0.861, 14.104], [0.792, 3.009, 8.658], [7.914, 2.068, 6.383], [8.447, 5.785, 8.517], [2.76, 0.124, 5.643], [0.438, 2.083, 5.873], [7.683, 5.874, 9.953], [2.792, 8.955, 5.23], [4.483, 6.952, 17.695], [9.08, 2.892, 12.242], [9.306, 2.933, 15.486], [10.342, 0.324, 12.708], [7.93, 7.286, 10.598], [0.823, 3.657, 5.488], [3.933, 6.49, 12.152], [6.257, 0.868, 9.839], [1.364, 5.774, 17.514], [5.714, 0.136, 12.233], [2.873, 1.042, 10.212], [3.788, 9.513, 8.031], [1.086, 4.467, 7.939], [6.609, 2.054, 5.378], [2.963, 7.455, 6.06], [3.712, 6.042, 10.553], [4.731, 3.863, 5.753], [6.579, 2.594, 11.786], [4.836, 6.142, 9.374], [4.02, 1.155, 5.224], [4.641, 6.099, 16.305], [0.278, 8.512, 11.257], [5.284, 7.679, 9.226], [8.201, 5.135, 7.06], [9.337, 1.757, 5.63], [6.716, 5.608, 6.491], [1.184, 2.578, 12.32], [8.079, 3.522, 7.087], [2.84, 0.066, 7.262], [6.01, 0.874, 8.253], [6.161, 5.323, 9.873], [5.057, 2.26, 5.911], [9.622, 5.495, 6.289], [10.497, 3.49, 11.596], [5.581, 1.398, 11.244], [3.342, 8.028, 7.538], [1.396, 0.926, 5.183], [5.08, 5.308, 6.478], [1.348, 0.984, 12.738], [8.556, 8.562, 14.783], [7.493, 1.018, 7.574], [2.076, 0.37, 11.444], [10.491, 3.39, 14.588], [1.676, 6.366, 6.077], [8.276, 4.709, 10.917], [1.734, 6.606, 16.144], [10.354, 3.23, 9.966], [4.261, 6.503, 5.68], [3.483, 10.166, 9.528], [8.975, 9.289, 16.207], [0.707, 5.04, 6.427], [9.762, 9.39, 12.056], [0.707, 1.94, 7.455], [4.111, 1.9, 10.889], [5.08, 1.998, 7.524], [2.242, 7.43, 19.673], [9.001, 4.7, 22.278], [7.037, 2.274, 17.875], [1.872, 8.172, 16.573], [3.75, 2.113, 23.384], [7.25, 2.114, 23.386], [3.616, 5.146, 13.015], [5.499, 6.062, 23.759], [3.718, 0.993, 19.595], [5.46, 2.23, 19.943], [3.746, 4.643, 18.295], [10.377, 7.76, 18.783], [8.99, 9.088, 18.229], [0.246, 8.836, 22.002], [9.002, 3.258, 23.808], [3.749, 8.836, 21.999], [5.35, 7.362, 12.258], [5.509, 4.688, 16.323], [3.753, 6.114, 21.8], [8.467, 4.269, 16.114], [9.654, 8.542, 13.551], [7.244, 8.835, 22.001], [8.994, 9.948, 22.285], [7.247, 6.116, 21.8], [8.995, 0.814, 23.758], [2.082, 4.915, 20.186], [0.438, 5.945, 19.568], [5.497, 9.952, 22.288], [7.254, 3.586, 21.992], [1.998, 3.255, 23.802], [0.195, 1.083, 19.729], [5.438, 10.233, 20.084], [5.474, 3.572, 18.387], [5.598, 6.952, 15.308], [0.25, 6.116, 21.799], [5.502, 4.702, 22.277], [5.498, 0.817, 23.765], [0.246, 7.359, 23.388], [8.997, 5.316, 20.089], [3.748, 7.36, 23.388], [5.415, 7.416, 20.021], [8.994, 8.504, 23.813], [5.486, 4.869, 20.142], [8.772, 3.588, 18.186], [8.952, 10.15, 20.088], [7.106, 6.218, 19.746], [0.248, 2.113, 23.382], [1.997, 6.06, 23.755], [3.752, 3.584, 21.99], [1.998, 0.813, 23.755], [0.246, 0.865, 21.799], [7.565, 7.683, 18.472], [7.144, 1.07, 19.674], [7.244, 7.36, 23.389], [2.311, 3.05, 16.081], [2.05, 3.697, 17.897], [1.997, 9.947, 22.283], [7.116, 5.45, 15.107], [1.727, 8.903, 18.468], [1.933, 10.243, 20.182], [0.147, 4.099, 18.634], [3.161, 5.879, 15.715], [8.937, 2.2, 19.721], [3.755, 0.865, 21.801], [1.997, 8.503, 23.811], [3.807, 6.168, 19.68], [9.687, 2.252, 16.935], [7.245, 0.866, 21.802], [0.25, 3.585, 21.988], [5.495, 8.507, 23.817], [2.001, 4.699, 22.277], [8.998, 6.062, 23.757], [5.5, 3.26, 23.803], [5.019, 8.946, 13.887], [0.261, 10.326, 18.158], [8.152, 1.982, 14.833], [7.32, 9.532, 14.354], [5.046, 0.108, 15.65], [4.048, 2.096, 17.853], [6.399, 8.697, 10.788], [7.973, 0.912, 12.89], [7.156, 4.828, 18.317], [3.145, 0.935, 16.086], [5.498, 8.803, 18.376], [7.22, 4.571, 13.379], [1.876, 2.118, 19.258], [8.276, 7.008, 15.055], [3.462, 10.015, 18.103], [1.944, 4.171, 14.073], [7.211, 10.238, 18.104], [7.101, 0.586, 16.072], [0.814, 7.013, 12.664]]}, "structure_after_r2SCAN": {"cell_angstrom": [10.5, 10.5, 29.0], "elements": "O O Si O O O O O O Si Si O Si Si Si O O O Si O O O Si O O O Si Si O O Si O O O Si O Si O O Si O O O O O Si O Si O Si Si O O Si Si Si O O O O O Si O O O O Si Si O O O O Hf O O Hf Hf O O Hf O O O Hf O O O O O O O O O Hf O O O Hf Hf O O Hf O Hf O O Hf O Hf O Hf O O O Hf O Hf Hf O O O O O Hf Hf O Hf Hf Hf Hf O O O O O O Hf O O O O Hf O O Ca O O O O O Tb Ca O Tb Tb O O O O Tb O Tb Tb", "tags": "0111101110000010111110111110000101101110001000100110001101101110110101012112212111112221121122221122211112222121211112222211211211111122112222221111111111111111111", "positions_angstrom": [[4.499, 5.243, 8.007], [2.067, 2.213, 9.397], [7.604, 3.727, 12.029], [0.656, 6.121, 14.758], [2.832, 7.617, 12.696], [5.368, 9.921, 7.837], [0.387, 4.822, 12.11], [8.269, 9.719, 11.418], [2.106, 0.682, 14.014], [0.792, 3.009, 8.658], [7.914, 2.068, 6.383], [8.447, 5.785, 8.517], [2.76, 0.124, 5.643], [0.438, 2.083, 5.873], [7.664, 5.831, 9.944], [2.792, 8.955, 5.23], [4.154, 6.76, 17.645], [8.968, 2.803, 12.195], [8.986, 2.835, 15.421], [10.24, 0.198, 12.72], [7.873, 7.223, 10.646], [0.823, 3.657, 5.488], [3.857, 6.433, 12.15], [6.189, 0.885, 9.843], [1.061, 5.602, 17.466], [5.616, 0.109, 12.224], [2.808, 1.016, 10.188], [3.788, 9.513, 8.031], [1.086, 4.467, 7.939], [6.609, 2.054, 5.378], [2.963, 7.455, 6.06], [3.67, 6.002, 10.548], [4.731, 3.863, 5.753], [6.461, 2.578, 11.775], [4.811, 6.103, 9.382], [4.02, 1.155, 5.224], [4.352, 5.944, 16.241], [0.2, 8.422, 11.244], [5.255, 7.637, 9.233], [8.201, 5.135, 7.06], [9.337, 1.757, 5.63], [6.716, 5.608, 6.491], [1.043, 2.47, 12.343], [8.079, 3.522, 7.087], [2.84, 0.066, 7.262], [6.01, 0.874, 8.253], [6.138, 5.284, 9.877], [5.057, 2.26, 5.911], [9.622, 5.495, 6.289], [10.392, 3.398, 11.57], [5.48, 1.373, 11.24], [3.342, 8.028, 7.538], [1.396, 0.926, 5.183], [5.08, 5.308, 6.478], [1.236, 0.864, 12.682], [8.346, 8.448, 14.705], [7.493, 1.018, 7.574], [1.92, 0.311, 11.338], [10.231, 3.276, 14.6], [1.676, 6.366, 6.077], [8.243, 4.641, 10.891], [1.444, 6.452, 16.115], [10.314, 3.174, 9.942], [4.261, 6.503, 5.68], [3.475, 10.155, 9.53], [8.703, 9.172, 16.154], [0.707, 5.04, 6.427], [9.659, 9.278, 12.034], [0.707, 1.94, 7.455], [4.002, 1.864, 10.935], [5.08, 1.998, 7.524], [1.886, 7.252, 19.633], [8.643, 4.527, 22.22], [6.678, 2.11, 17.839], [1.586, 8.012, 16.549], [3.391, 1.94, 23.326], [6.891, 1.941, 23.328], [3.415, 5.121, 13.006], [5.14, 5.889, 23.701], [3.377, 0.82, 19.556], [5.122, 2.071, 19.927], [3.409, 4.464, 18.252], [10.041, 7.576, 18.717], [8.66, 8.916, 18.175], [-0.113, 8.664, 21.944], [8.644, 3.085, 23.75], [3.391, 8.663, 21.941], [5.292, 7.261, 12.269], [5.219, 4.544, 16.255], [3.395, 5.941, 21.742], [8.174, 4.172, 16.084], [9.489, 8.41, 13.513], [6.885, 8.662, 21.943], [8.636, 9.776, 22.227], [6.889, 5.943, 21.742], [8.636, 0.641, 23.7], [1.725, 4.736, 20.123], [0.087, 5.761, 19.499], [5.139, 9.779, 22.23], [6.896, 3.413, 21.934], [1.64, 3.082, 23.744], [-0.154, 0.91, 19.679], [5.093, 10.06, 20.005], [5.13, 3.402, 18.359], [5.31, 6.84, 15.287], [-0.109, 5.944, 21.741], [5.144, 4.529, 22.219], [5.14, 0.644, 23.707], [-0.112, 7.186, 23.33], [8.646, 5.149, 20.04], [3.39, 7.187, 23.33], [5.066, 7.27, 19.938], [8.635, 8.331, 23.755], [5.135, 4.711, 20.096], [8.412, 3.419, 18.125], [8.621, 9.964, 20.048], [6.754, 6.068, 19.683], [-0.111, 1.94, 23.324], [1.639, 5.887, 23.697], [3.393, 3.411, 21.932], [1.639, 0.64, 23.697], [-0.113, 0.692, 21.741], [7.233, 7.512, 18.398], [6.796, 0.902, 19.619], [6.886, 7.187, 23.331], [2.038, 2.862, 16.055], [1.719, 3.52, 17.853], [1.639, 9.774, 22.225], [6.855, 5.363, 15.055], [1.376, 8.729, 18.442], [1.578, 10.065, 20.137], [-0.209, 3.924, 18.542], [2.863, 5.704, 15.68], [8.596, 2.024, 19.66], [3.397, 0.692, 21.743], [1.639, 8.33, 23.753], [3.466, 6.013, 19.614], [9.25, 2.052, 16.854], [6.887, 0.693, 21.744], [-0.109, 3.412, 21.93], [5.136, 8.334, 23.759], [1.643, 4.526, 22.219], [8.64, 5.889, 23.699], [5.142, 3.087, 23.745], [4.776, 8.857, 13.829], [-0.081, 10.155, 18.114], [7.817, 1.95, 14.71], [7.138, 9.428, 14.233], [4.838, -0.183, 15.766], [3.725, 1.914, 17.838], [6.332, 8.651, 10.805], [7.863, 0.838, 12.797], [6.804, 4.667, 18.276], [2.902, 0.721, 16.066], [5.16, 8.665, 18.23], [7.118, 4.545, 13.323], [1.526, 1.945, 19.217], [8.012, 6.911, 15.018], [3.098, 9.852, 18.067], [1.731, 4.049, 14.075], [6.923, 10.084, 18.052], [6.916, 0.437, 15.997], [0.786, 6.914, 12.62]]}, "notes_on_the_results": {"known_limit": "Where our DFT code holds a lanthanide's 4f shell in the core, it uses pslibrary's PAW files with an added f projector. That projector was set by agreement with VASP, so a repeat in VASP isn't wholly independent. "}, "run_times": ["melt and quench of 2 cells with the learned potential PET-MAD, 64 runs (163 atoms): 2,043 to 5,479 s each on 4 vCPUs (AMD EPYC, Intel Xeon).", "r²SCAN relaxation in our DFT code, 127 runs (163 atoms): 131 to 1,026 s each on 16 vCPUs (AMD EPYC, Intel Xeon).", "HSE06 single point in our DFT code, 4 runs (163 atoms): 568 to 912 s each on 16 vCPUs (AMD EPYC, Intel Xeon)."]}